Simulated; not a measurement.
{"formula": "Sr2InZrO6", "space_group": "P2_1/c", "property": "magnetic ground state among collinear orders", "method": {"name": "r²SCAN", "program": "dft", "known_error": "On oxides and halides that come out as metals without a U in our tests, it told rightly whether a magnet has a net moment or is an antiferromagnet in 25 of 44, and gave moments to 32 of 38 that have no magnetic order. Its competing phases and elements may have used any of our builds. Put on one zero, their energies agreed within 0.13 meV per atom in nine of ten, but about one magnetic run in fifty ended in another state."}, "notes": ["The moments are spins alone, and a site's is that within a sphere whose radius is about 0.4 of its atom's shortest bond.", "A label such as O1 counts that element's sites, in the structure's order.", "r²SCAN can give a metal moments that are too large, or that the real one lacks, and can choose the wrong order."], "caution": "Some of these results are doubtful; see the notes after them.", "values": {"magnetic_order": "ferromagnetic", "kind_of_order_is_decided_in_this_method": false, "net_moment_μB_per_formula_unit": 1.0, "magnetisation_T": 0.083, "site_moments_μB": {"O1": 0.15, "O2": 0.17, "O3": 0.17}, "spin_polarisation_at_fermi_level_percent": -100, "whole_band_gap_of_the_insulating_spin_eV": 5.48, "list_of_orders": [{"order": "parallel spins", "energy_meV_per_magnetic_atom": 0}, {"order": "no moments", "energy_meV_per_magnetic_atom": 10.8}]}, "structure": {"cell": {"a": 5.804, "b": 5.877, "c": 10.063, "beta": 125.1}, "sites": [["Sr", "4e", 0.2399, 0.0376, 0.7489], ["In", "2a", 0, 0, 0], ["Zr", "2d", 0.5, 0, 0.5], ["O", "4e", 0.1747, 0.2084, 0.4597], ["O", "4e", 0.25, 0.7168, 0.4573], ["O", "4e", 0.3324, 0.0229, 0.2536]], "relaxed_in": "r²SCAN", "starting_structure": "a calculated one from the Alexandria database"}, "ground_state": {"method": "r²SCAN", "program": "dft", "energy_above_hull_meV_per_atom": 106}, "notes_on_the_results": {"notes": ["A rougher run with slight opposed spins ended close enough in energy to parallel spins that those may not be the lowest, so the kind of order isn't decided.", "By their coarse meshes of k-points, the list's energies can be several meV off.", "The polarisation is averaged over about 0.1 eV, and is negative since it favours the minority spin.", "This is the lowest state found from 33 collinear starts. The list's distances and energies, per O, are from rougher runs with fewer k-points, on the structure relaxed from parallel spins. With the full k-points, and relaxed only where that promised a gain, the best other state lies 10.5 meV per O higher. One rougher run, whose opposed spins are slight within the atomic spheres, ended 5.2 meV per O above parallel spins, and isn't counted among the other states. So parallel spins may lead by less or not at all.", "It is a half-metal, with its gap in the majority spin. The crystal's carriers and moments are those of holes in its anions' p bands. A functional without exact exchange spreads such holes too far, and so can a hybrid on the same symmetric structure. A real crystal would probably trap them, on single anions or in bonds between two, and not be a magnetic metal."]}}